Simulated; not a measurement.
{"formula": "YMoB4", "space_group": "Pbam", "property": "Raman spectrum", "method": {"name": "harmonic modes at Γ, from force constants, Born charges and Raman tensors by perturbation theory in r²SCAN, with Placzek's formula for a powder's areas at 532 nm and 300 K, off resonance", "program": "The DFT code, with our own scripts for the modes, their symmetries and their areas", "known_error": "In our tests on 40 insulators, half of 110 measured Raman lines were met within 1.4%, and nine in ten within 7%."}, "notes": ["Strongest means of largest area. Widths aren't calculated, and a narrow line may stand taller.", "Only a few kinds of bond are examined in naming a mode's motion, so it may also stretch others.", "The remaining notes are on the crystal's structure and ground state.", "In an intermetallic compound, boride, carbide or silicide of a transition metal, the gap in r²SCAN can be too wide as well as too narrow."], "caution": "Some of these results are doubtful; see the notes after them.", "values": {"lines_allowed_by_symmetry": 36, "strongest_line_cm-1": null, "strongest_line_percent_of_area": null, "strongest_line_efficiency_1e-9_per_cm_per_sr": null, "total_efficiency_1e-9_per_cm_per_sr": null, "lines": [{"frequency_cm-1": 155, "symmetry": "B2g", "area_percent_of_strongest": null, "kinetic_energy_and_motion": "Y 90%"}, {"frequency_cm-1": 157, "symmetry": "Ag", "area_percent_of_strongest": null, "kinetic_energy_and_motion": "Y 87%"}, {"frequency_cm-1": 182, "symmetry": "B3g", "area_percent_of_strongest": null, "kinetic_energy_and_motion": "Y 100%"}, {"frequency_cm-1": 184, "symmetry": "B1g", "area_percent_of_strongest": null, "kinetic_energy_and_motion": "Y 97%"}, {"frequency_cm-1": 196, "symmetry": "Ag", "area_percent_of_strongest": null, "kinetic_energy_and_motion": "Y 96%"}, {"frequency_cm-1": 207, "symmetry": "B1g", "area_percent_of_strongest": null, "kinetic_energy_and_motion": "Y 94%"}, {"frequency_cm-1": 248, "symmetry": "Ag", "area_percent_of_strongest": null, "kinetic_energy_and_motion": "Mo 81%"}, {"frequency_cm-1": 248, "symmetry": "B2g", "area_percent_of_strongest": null, "kinetic_energy_and_motion": "Mo 85%"}, {"frequency_cm-1": 252, "symmetry": "B1g", "area_percent_of_strongest": null, "kinetic_energy_and_motion": "Mo 93%"}, {"frequency_cm-1": 253, "symmetry": "B3g", "area_percent_of_strongest": null, "kinetic_energy_and_motion": "Mo 96%"}, {"frequency_cm-1": 328, "symmetry": "B1g", "area_percent_of_strongest": null, "kinetic_energy_and_motion": "Mo 95%"}, {"frequency_cm-1": 332, "symmetry": "Ag", "area_percent_of_strongest": null, "kinetic_energy_and_motion": "Mo 95%"}, {"frequency_cm-1": 386, "symmetry": "Ag", "area_percent_of_strongest": null, "kinetic_energy_and_motion": "B 89%"}, {"frequency_cm-1": 457, "symmetry": "B3g", "area_percent_of_strongest": null, "kinetic_energy_and_motion": "B 100%"}, {"frequency_cm-1": 458, "symmetry": "B2g", "area_percent_of_strongest": null, "kinetic_energy_and_motion": "B 90%"}, {"frequency_cm-1": 520, "symmetry": "B1g", "area_percent_of_strongest": null, "kinetic_energy_and_motion": "B 98%"}, {"frequency_cm-1": 531, "symmetry": "B2g", "area_percent_of_strongest": null, "kinetic_energy_and_motion": "B 99%"}, {"frequency_cm-1": 533, "symmetry": "B3g", "area_percent_of_strongest": null, "kinetic_energy_and_motion": "B 99%"}, {"frequency_cm-1": 538, "symmetry": "Ag", "area_percent_of_strongest": null, "kinetic_energy_and_motion": "B 99%"}, {"frequency_cm-1": 553, "symmetry": "B1g", "area_percent_of_strongest": null, "kinetic_energy_and_motion": "B 99%"}, {"frequency_cm-1": 569, "symmetry": "B2g", "area_percent_of_strongest": null, "kinetic_energy_and_motion": "B 99%"}, {"frequency_cm-1": 580, "symmetry": "B3g", "area_percent_of_strongest": null, "kinetic_energy_and_motion": "B 96%"}, {"frequency_cm-1": 601, "symmetry": "Ag", "area_percent_of_strongest": null, "kinetic_energy_and_motion": "B 100%; stretches B–B"}, {"frequency_cm-1": 614, "symmetry": "B1g", "area_percent_of_strongest": null, "kinetic_energy_and_motion": "B 99%; stretches B–B"}, {"frequency_cm-1": 625, "symmetry": "B2g", "area_percent_of_strongest": null, "kinetic_energy_and_motion": "B 100%"}, {"frequency_cm-1": 626, "symmetry": "B3g", "area_percent_of_strongest": null, "kinetic_energy_and_motion": "B 100%"}, {"frequency_cm-1": 640, "symmetry": "B1g", "area_percent_of_strongest": null, "kinetic_energy_and_motion": "B 99%; stretches B–B"}, {"frequency_cm-1": 697, "symmetry": "Ag", "area_percent_of_strongest": null, "kinetic_energy_and_motion": "B 100%; stretches B–B"}, {"frequency_cm-1": 759, "symmetry": "Ag", "area_percent_of_strongest": null, "kinetic_energy_and_motion": "B 100%; stretches B–B"}, {"frequency_cm-1": 774, "symmetry": "B1g", "area_percent_of_strongest": null, "kinetic_energy_and_motion": "B 100%; stretches B–B"}, {"frequency_cm-1": 799, "symmetry": "Ag", "area_percent_of_strongest": null, "kinetic_energy_and_motion": "B 100%; stretches B–B"}, {"frequency_cm-1": 803, "symmetry": "B1g", "area_percent_of_strongest": null, "kinetic_energy_and_motion": "B 100%; stretches B–B"}, {"frequency_cm-1": 829, "symmetry": "Ag", "area_percent_of_strongest": null, "kinetic_energy_and_motion": "B 100%; stretches B–B"}, {"frequency_cm-1": 843, "symmetry": "B1g", "area_percent_of_strongest": null, "kinetic_energy_and_motion": "B 100%; stretches B–B"}, {"frequency_cm-1": 863, "symmetry": "Ag", "area_percent_of_strongest": null, "kinetic_energy_and_motion": "B 100%; stretches B–B"}, {"frequency_cm-1": 870, "symmetry": "B1g", "area_percent_of_strongest": null, "kinetic_energy_and_motion": "B 100%; stretches B–B"}], "optical_modes_by_where_symmetry_allows_them": {"Raman": "12Ag + 12B1g + 6B2g + 6B3g", "infrared": "5B1u + 11B2u + 11B3u", "neither Raman nor infrared": "6Au"}, "mean_electronic_permittivity": 30.06}, "structure": {"cell": {"a": 6.024, "b": 11.638, "c": 3.623}, "sites": [["Y", "4g", 0.1272, 0.1496, 0], ["Mo", "4g", 0.1285, 0.417, 0], ["B", "4h", 0.0241, 0.6933, 0.5], ["B", "4h", 0.1138, 0.5473, 0.5], ["B", "4h", 0.1339, 0.9682, 0.5], ["B", "4h", 0.2141, 0.8142, 0.5]], "relaxed_in": "r²SCAN", "starting_structure": "a measured one from the Crystallography Open Database"}, "ground_state": {"method": "r²SCAN", "program": "dft", "energy_above_hull_meV_per_atom": 0, "magnetic_order": "none"}, "notes_on_the_results": {"notes": ["In r²SCAN the least direct gap is only 0.46 eV, under our limit of 0.7 eV, below which a response of third order depends strongly on the gap, and may not be converged. So the lines' areas are unsettled, and nothing that rests on them counts as a value.", "By the unsettled areas, the line of largest area, at 386 cm⁻¹ and of symmetry Ag, has an efficiency of 112491 × 10⁻⁹ per cm and steradian, and 19% of the area of all the lines. Together, they have 591504 × 10⁻⁹ per cm and steradian.", "The line at 196 cm⁻¹ is 81% as strong as the strongest, so a small error could make them change places.", "In the vibration at 386 cm⁻¹, with the largest move of an atom taken as 0.1 Å, the first-order changes of length include −0.03 to +0.04 Å for B–B (1.76 to 1.87 Å long, and changing most at 1.86), −0.02 to +0.03 Å for Mo–B (2.36 to 2.40 Å long, and changing most at 2.40) and −0.08 to +0.07 Å for Y–B (2.67 to 2.82 Å long, and changing most at 2.82).", "For the three strongest lines by the unsettled areas, the sites with at least 15% of the kinetic energy are: B1 (47%) and B4 (37%) in the Ag line at 386 cm⁻¹; Y (96%) in the Ag line at 196 cm⁻¹; Mo (95%) in the Ag line at 332 cm⁻¹. An element's sites are numbered in the structure's order.", "With a least direct gap of only 0.46 eV in r²SCAN, the Raman strengths are rough, and in our test a gap of 1.2 eV gave ZnO the wrong strongest line. They grow fast as a gap narrows, so any error in the gap shows in them, and a laser of 2.33 eV that is near the real gap, or above it, gives other strengths, by resonance.", "A separate calculation of its harmonic spectrum, by frozen waves, found no imaginary mode at its own wavevectors."]}, "run_times": {"this_property": ["r²SCAN DFPT Γ-point phonons, permittivity and Born charges with their ground state (24 atoms, 162 k-points, 750-point k-mesh for the density and further k-points of its own for the field's response): 3.0 min on 16 vCPUs (AMD EPYC).", "r²SCAN DFPT Raman tensors and χ⁽²⁾ with their ground state (24 atoms, 56 k-points, 1,188-point k-mesh for the density and further k-points of its own for the field's response): 37 min on 16 vCPUs (Intel Xeon).", "Together these used 11 vCPU-hours."]}}